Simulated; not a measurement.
{"formula": "Sr3AcMn2O8", "space_group": "Amm2", "property": "electric field gradients and quadrupole couplings", "method": {"name": "r²SCAN+U (U = 1.7 eV on Mn)", "program": "dft", "known_error": "In our tests on 74 crystals, none a known magnet or with a U, 83 quadrupole couplings lay typically 10% from the measured ones, but small ones can be far off, and in four salts with nearly degenerate d orbitals Fe's Mössbauer splittings were mostly 1.6 to 3 times too large."}, "notes": ["The gradients are for atoms at rest. Vzz is the tensor's principal value of largest size. A coupling is the size of eQVzz/h, for the isotope's tabulated quadrupole moment Q (Stone, IAEA, INDC(NDS)-0833, 2021). A site's number counts its element's sites in the structure's order.", "We haven't compared a gradient at Ac with measurement, so the known error doesn't cover it.", "The gradients are those of the magnetic state, whose order, uneven filling of the orbitals or slight distortion can give a site a gradient or an asymmetry that the structure's symmetry forbids. Where it makes a site's atoms differ, the largest is given. An NQR line leaves out the hyperfine field of that order, which would split it.", "The values leave out spin–orbit coupling.", "The remaining notes are on the crystal's structure and ground state.", "r²SCAN+U can choose the wrong magnetic order, or give one to a crystal that really has none."], "caution": "Some of these results are doubtful; see the notes after them.", "structure": {"cell": {"a": 5.505, "b": 5.51, "c": 12.492}, "sites": [["Sr", "2a", 0, 0, 0], ["Sr", "2a", 0, 0, 0.281], ["Sr", "2b", 0.5, 0, 0.497], ["Mn", "2a", 0, 0, 0.6355], ["Mn", "2b", 0.5, 0, 0.1371], ["Ac", "2b", 0.5, 0, 0.7817], ["O", "2a", 0, 0, 0.4813], ["O", "2a", 0, 0, 0.7977], ["O", "2b", 0.5, 0, 0.2971], ["O", "2b", 0.5, 0, 0.9798], ["O", "8f", 0.2524, 0.2488, 0.6398]], "relaxed_in": "r²SCAN+U (U = 1.7 eV on Mn)", "starting_structure": "a guess, made by putting other elements into another crystal's structure, and relaxing or resizing it with learned potentials"}, "values": {"sites": {"Sr1": {"Vzz_1e21_V_per_m2": -2.4, "asymmetry": 0.5, "isotope": "87Sr", "quadrupole_coupling_size_MHz": 17.7, "highest_NQR_line_MHz": 2.89}, "Sr2": {"Vzz_1e21_V_per_m2": -3.04, "asymmetry": 0.12, "isotope": "87Sr", "quadrupole_coupling_size_MHz": 22.4, "highest_NQR_line_MHz": 3.73}, "Sr3": {"Vzz_1e21_V_per_m2": -2.7, "asymmetry": 0.51, "isotope": "87Sr", "quadrupole_coupling_size_MHz": 19.9, "highest_NQR_line_MHz": 3.25}, "Mn1": {"Vzz_1e21_V_per_m2": 2.31, "asymmetry": 0.05, "Vzz_axis": "along c (towards a neighbouring O)", "isotope": "55Mn", "quadrupole_coupling_size_MHz": 18.4, "highest_NQR_line_MHz": 5.52}, "Mn2": {"Vzz_1e21_V_per_m2": 3.2, "asymmetry": 0.05, "Vzz_axis": "along c (towards a neighbouring O)", "isotope": "55Mn", "quadrupole_coupling_size_MHz": 25.6, "highest_NQR_line_MHz": 7.67}, "Ac": {"Vzz_1e21_V_per_m2": -16.2, "asymmetry": 0.12}, "O1": {"Vzz_1e21_V_per_m2": 5.88, "asymmetry": 0.01, "isotope": "17O", "quadrupole_coupling_size_MHz": 3.64, "highest_NQR_line_MHz": 1.09}, "O2": {"Vzz_1e21_V_per_m2": 4.52, "asymmetry": 0.06, "isotope": "17O", "quadrupole_coupling_size_MHz": 2.8, "highest_NQR_line_MHz": 0.839}, "O3": {"Vzz_1e21_V_per_m2": 4.9, "asymmetry": 0.07, "isotope": "17O", "quadrupole_coupling_size_MHz": 3.03, "highest_NQR_line_MHz": 0.909}, "O4": {"Vzz_1e21_V_per_m2": 4.5, "asymmetry": 0.0, "isotope": "17O", "quadrupole_coupling_size_MHz": 2.79, "highest_NQR_line_MHz": 0.836}, "O5": {"Vzz_1e21_V_per_m2": 9.41, "asymmetry": 0.13, "isotope": "17O", "quadrupole_coupling_size_MHz": 5.82, "highest_NQR_line_MHz": 1.74}}}, "ground_state": {"method": "r²SCAN+U", "program": "dft", "energy_above_hull_meV_per_atom": 0, "magnetic_order": "ferromagnetic", "kind_of_order_is_decided_in_this_method": false}, "notes_on_the_results": {"notes": ["At Mn1, a coarser mesh of k-points changes the gradient by 13%.", "By Löwdin's projections, Mn1's d orbitals hold 5.03 electrons, and dxy + dx²−y² − (dxz + dyz)/2 − dz² is +0.13, with z along the axis of Vzz; Mn2's d orbitals hold 5.03 electrons, and dxy + dx²−y² − (dxz + dyz)/2 − dz² is +0.12, with z along the axis of Vzz. These counts move charge from anions to cations, so they compare only between sites with like neighbours, and to about 0.03 electron. A positive imbalance makes Vzz more positive, but uneven p orbitals, which aren't counted, often outweigh it.", "At Sr1, Sr2, Sr3, Ac, O1, O2, O3, O4 and O5, a coarser mesh of k-points may change the gradient by up to a quarter, or by 0.04 × 10²¹ V/m² where it is small.", "The remaining notes are on the crystal's structure and ground state.", "The magnetic order is undecided, since the lowest states are too close to rank with confidence.", "The electrons with a U may settle in several states, and this is the lowest that a search found in this cell.", "The crystal comes out as a metal with its U, which suits insulators: a U favours moments, and an order of charges or orbitals that would open a gap can be missed."]}, "run_times": {"this_property": ["r²SCAN+U single point with electric field gradients, 2 runs (14 atoms, spin-polarised): 1.7 min (504 k-points) and 2.5 min (972 k-points) on 16 vCPUs (Intel Xeon).", "r²SCAN+U single point (14 atoms, 504 k-points, spin-polarised): 2.2 min on 16 vCPUs (Intel Xeon).", "Together these used 1.7 vCPU-hours."]}}